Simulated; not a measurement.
{"formula": "InGaTeO6", "space_group": "P-31c", "property": "elastic stiffness", "method": {"name": "r²SCAN, from the stresses under strains of about 1% with the atoms relaxed, at 0 K", "program": "dft", "known_error": "In our tests of r²SCAN on semiconductors and insulators without moments, the bulk modulus was typically 6% from the measured one (167 crystals), and the shear modulus 4%, mostly too high (57)."}, "notes": ["The constants are the independent ones, in Voigt's notation, with x along a and y in the plane of a and b.", "The first three moduli are a polycrystal's, as Hill's means of Reuss's and Voigt's bounds, and they give the sound speeds and the Debye temperature. The hydrostatic bulk modulus is a single crystal's, in the limit of zero pressure. The minimum conductivity is Cahill's estimate of what vibrations alone would carry in the same solid fully disordered, at high temperature, and isn't the crystal's.", "An elastically stable crystal can still have unstable vibrations.", "The values leave out spin–orbit coupling.", "The remaining notes are on the crystal's structure and ground state.", "The gap of an oxide of Zn, Cd, In or tetravalent Sn in r²SCAN is often half the real one."], "values": {"bulk_modulus_GPa": 175, "shear_modulus_GPa": 83.6, "young_modulus_GPa": 217, "poisson_ratio": 0.29, "elastically_stable": true, "elastic_constants_GPa": {"C11": 327, "C12": 149, "C13": 111, "C33": 222, "C44": 82.7, "C15": 9.0}, "density_g_per_cm3": 6.59, "hydrostatic_bulk_modulus_GPa": 171, "bulk_modulus_bounds_GPa": [171, 180], "shear_modulus_bounds_GPa": [82.7, 84.6], "universal_anisotropy_index": 0.17, "bulk_over_shear_modulus": 2.1, "young_moduli_along_x_y_z_GPa": [238, 238, 170], "linear_compressibilities_along_x_y_z_per_TPa": [1.37, 1.37, 3.13], "longitudinal_sound_speed_km_per_s": 6.6, "transverse_sound_speed_km_per_s": 3.56, "mean_sound_speed_km_per_s": 3.98, "debye_temperature_K": 526, "minimum_lattice_thermal_conductivity_W_per_m_K": 1.5}, "structure": {"cell": {"a": 5.081, "c": 9.195}, "sites": [["In", "2b", 0, 0, 0], ["Ga", "2c", "1/3", "2/3", 0.25], ["Te", "2d", "2/3", "1/3", 0.25], ["O", "12i", 0.0073, 0.36, 0.6351]], "relaxed_in": "r²SCAN", "starting_structure": "a calculated one from the Alexandria database"}, "ground_state": {"method": "r²SCAN", "program": "dft", "energy_above_hull_meV_per_atom": 14, "magnetic_order": "none"}, "run_times": {"this_property": ["r²SCAN relaxation in a fixed cell for the elastic constants, 5 runs (18 atoms, 144 k-points): from 9 s (1 step) to 19 s (5 steps) on 16 vCPUs (AMD EPYC), summing to 84 s."]}}